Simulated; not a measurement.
{"formula": "CrGeSbO6", "space_group": "P4_2nm", "property": "Bader charges", "method": {"name": "r²SCAN+U (U = 1 eV on Cr), with Bader's analysis of the density", "program": "our DFT code", "known_error": "In our tests on over 100 crystals, our DFT code's and VASP's mean charges of an element differed by 0.01 e in the median, and by about 0.3 e at most, in perchlorates, where our DFT code's match a calculation with all the electrons."}, "notes": ["A Bader charge is not an oxidation state: in a salt it's usually smaller, and in an alloy it also counts how the atoms share the space.", "Our own script averages the atoms' charges, and gives any maximum of the density on a bond between two like atoms of a non-metal or metalloid to those atoms.", "The values leave out spin–orbit coupling.", "The remaining notes are on the crystal's structure and ground state.", "In our tests on oxides, the gap in r²SCAN with a U missed measured ones by 0.5 eV on average, and was about as often too wide as too narrow.", "r²SCAN+U can choose the wrong magnetic order, or give one to a crystal that really has none."], "values": {"mean_charges_e": {"Cr": 1.94, "Ge": 2.58, "Sb": 3.11, "O": -1.27}, "mean_basin_volumes_Å3": {"Cr": 7.6, "Ge": 6.1, "Sb": 8.8, "O": 11.7}}, "structure": {"cell": {"a": 4.536, "c": 8.993}, "sites": [["Cr", "2a", 0, 0, 0], ["Ge", "2a", 0, 0, 0.3327], ["Sb", "2a", 0, 0, 0.6668], ["O", "4c", 0.19, 0.19, 0.1725], ["O", "4c", 0.1914, 0.1914, 0.494], ["O", "4c", 0.2018, 0.2018, 0.8328]], "relaxed_in": "r²SCAN+U (U = 1 eV on Cr)", "starting_structure": "a calculated one from the Materials Project"}, "ground_state": {"method": "r²SCAN+U", "program": "our DFT code", "energy_above_hull_meV_per_atom": 0, "magnetic_order": "antiferromagnetic"}, "run_times": {"this_property": ["Our DFT code, r²SCAN+U single point with Bader charges (36 atoms, 96 k-points, spin-polarised): 61 s on 16 vCPUs (AMD EPYC)."]}}